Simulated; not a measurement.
{"formula": "CdCr2Se4", "space_group": "Fd-3m", "property": "sound speeds, the Debye temperature, and rough estimates of the thermal conductivity", "method": {"name": "Christoffel's equation for sound, starting from the crystal as relaxed in vdW-DF2", "program": "VASP 6.6.1", "run_in": "vdW-DF2", "by_quantity": ["Debye temperature, longitudinal speed of sound, transverse speed of sound: vdW-DF2, from the elastic constants"], "in_general": "The elastic constants, from strained cells in the ground state's own method, give the speeds and the Debye temperature. Cahill's model gives the conductivity of a glass, and Slack's formula a rough one for the crystal, with no scattering calculated and the anharmonicity guessed from Poisson's ratio. In our test on 51 measured crystals, with r²SCAN's elastic constants, Slack's was typically off by a factor of 2.6, either way. The ground state's own program gives the stresses. Our own scripts fit the elastic constants to them, and apply the published formulas."}, "values": {"longitudinal_sound_speed_of_a_polycrystal_in_km/s": 4.14, "shear_sound_speed_of_a_polycrystal_in_km/s": 2.14, "Debye_mean_of_the_sound_speeds_in_km/s": 2.38, "highest_sound_speed_in_any_direction_in_km/s": 4.38, "lowest_sound_speed_in_any_direction_in_km/s": 1.73, "acoustic_impedance_of_a_polycrystal_in_MRayl": 21.0, "Debye_temperature_from_the_elastic_constants_in_K": 242, "least_lattice_thermal_conductivity_at_300_K_by_Cahill's_model_in_W/(m_K)": 0.52, "lattice_thermal_conductivity_at_300_K_by_Slack's_formula_in_W/(m_K)": 1.5}, "structure": {"origin_choice": 2, "cell": {"a": 11.169}, "sites": [["Cd", "8a", 0.125, 0.125, 0.125], ["Cr", "16d", 0.5, 0.5, 0.5], ["Se", "32e", 0.2651, 0.2651, 0.2651]], "relaxed_in": "vdW-DF2", "starting_structure": "a measured one from the Crystallography Open Database"}, "notes_on_the_results": {"notes": ["Sound, from the elastic constants by VASP's vdW-DF2: in a polycrystal 4.14 km/s lengthwise and 2.14 in shear, from a bulk modulus of 56.2 GPa, a shear modulus of 23.2 GPa and a density of 5.08 g/cm³. Its acoustic impedance is 21.0 MRayl.", "The three waves' speeds in km/s are 3.88, 2.47 and 2.47 along a. Over all directions they range from 1.73 to 4.38.", "Debye temperature: 242 K, from a mean speed of 2.38 km/s, which is over the single crystal's directions and weights the slowest waves most.", "Cahill's model gives 0.52 W/(m K) at 300 K for the conductivity that its lattice would have as a glass, which is roughly the least that it could have.", "Slack's formula gives 1.5 W/(m K) at 300 K, for 14 atoms in the primitive cell and a Grüneisen parameter of 1.89, which is only guessed from Poisson's ratio, 0.32. No scattering of phonons was calculated."]}, "run_times": {"this_calculation": ["The learned potential PET-OMat, finite-difference Hessian to precondition DFT's relaxation, 3 runs (14 atoms): 8 to 10 s each on 4 vCPUs (AMD EPYC), summing to 28 s.", "VASP, vdW-DF2 relaxation in a fixed cell for the elastic constants, 3 runs (14 atoms, 8×8×8 k-mesh, spin-polarised, 3 steps): 9.2 to 43 min each on 16 vCPUs (AMD EPYC), summing to 93 min.", "Together these used 25 vCPU-hours."]}}